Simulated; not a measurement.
{"formula": "In2SnBi3", "space_group": "P2_1/m", "property": "orbital make-up of the electronic states", "method": {"name": "r²SCAN+rVV10, with Löwdin's projections of the states", "program": "our DFT code", "known_error": "In our tests on 61 crystals, our DFT code and VASP agreed within 0.05 eV on a centre and 1 point on a share nine times in ten, but another choice of orbitals often changes a share by 10 to 60% of itself, and typically moves a centre by 0.1 eV, or by 0.3 for an early metal's d and 0.7 for a metal's p."}, "notes": ["Our DFT code projects the states on free atoms' orbitals, made orthogonal by Löwdin's method, and our own script averages over energy, so counts and shares are approximate.", "A shell's centre is the mean energy of the middle 80% of its filled states, over all its element's atoms, and its marks are the means around their 10% and 90% points. Its count includes its share of the bonds, so a formally empty shell has one too.", "Energies are from the Fermi level, and states are counted down to −17 eV. A shell may have gaps between its marks, so its centre is a mean and needn't be a level. Weight in a distant band can pull a mark far out, and the centre too.", "Densities of states are of both spins, and are converged to about 5%, except beside narrow peaks and in dips. Those at the Fermi level are averaged over about 0.1 eV, so beside a steep edge they take in its tail.", "The rest of the states lies in shells that aren't named, such as most elements' outer s, or in no orbital, as between the atoms.", "These states are calculated without spin–orbit coupling, which would split Bi 6p, In 5p and Sn 5p."], "values": {"filled_shells": {"In 5s": {"electrons_per_atom": 1.3, "centre_eV": -5.0, "lower_mark_eV": -8.7, "upper_mark_eV": -1.4}, "In 5p": {"electrons_per_atom": 1.8, "centre_eV": null, "lower_mark_eV": null, "upper_mark_eV": -0.7}, "Sn 5s": {"electrons_per_atom": 1.5, "centre_eV": -6.81, "lower_mark_eV": -9.4, "upper_mark_eV": -2.3}, "Sn 5p": {"electrons_per_atom": 2.4, "centre_eV": -2.94, "lower_mark_eV": -7.9, "upper_mark_eV": -0.6}, "Bi 6s": {"electrons_per_atom": 1.8, "centre_eV": -10.82, "lower_mark_eV": -12.6, "upper_mark_eV": -5.5}, "Bi 6p": {"electrons_per_atom": 3.1, "centre_eV": -2.76, "lower_mark_eV": -6.8, "upper_mark_eV": -0.6}}, "states_at_the_fermi_level_per_eV_per_atom": 0.48, "mean_states_per_eV_per_atom_in_ranges_from_the_fermi_level": {"−1.5 to 0 eV": 0.52, "−0.3 to 0 eV": 0.48, "0 to 0.3 eV": 0.47, "0 to 1.5 eV": 0.49}, "shares_at_the_fermi_level_percent": {"Bi 6p": 51, "In 5p": 18, "Sn 5p": 14, "In 5s": 8, "Bi 6s": 4, "Sn 5s": 2, "the rest": 3}, "states_at_the_fermi_level_per_eV_per_atom_of_its_element": {"In 5s": 0.12, "In 5p": 0.26, "Sn 5s": 0.067, "Sn 5p": 0.4, "Bi 6s": 0.041, "Bi 6p": 0.48}}, "structure": {"cell": {"a": 7.095, "b": 5.567, "c": 9.229, "beta": 104.07}, "sites": [["In", "2e", 0.082, 0.25, 0.3227], ["In", "2e", 0.7689, 0.25, 1.0117], ["Sn", "2e", 0.0749, 0.25, 0.8353], ["Bi", "2e", 0.413, 0.25, 0.6734], ["Bi", "2e", 0.4106, 0.25, 0.1535], ["Bi", "2e", 0.7672, 0.25, 0.5063]], "relaxed_in": "r²SCAN+rVV10", "starting_structure": "a calculated one from the Alexandria database"}, "ground_state": {"method": "r²SCAN+rVV10", "program": "our DFT code", "energy_above_hull_meV_per_atom": 67, "magnetic_order": "none"}, "notes_on_the_results": {"notes": ["Part of In 5p lies far down, among the s bands, which pull its lower mark down to −11.0 eV, and can pull its centre too, which comes out at −3.92 eV, so neither is given as a value.", "Within 1.5 eV of the Fermi level the density of states, per eV and atom and averaged over about 0.1 eV, is highest (0.61) at −1.40 eV. Within 1.5 eV of the Fermi level it is lowest (0.46) at +0.90 eV."]}, "run_times": {"this_property": ["Our DFT code, r²SCAN+rVV10 single point with density of states (12 atoms, 140 k-points, 960-point k-mesh for the density of states): 57 s on 16 vCPUs (AMD EPYC)."]}}